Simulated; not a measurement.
{"formula": "Pd3AuSn", "space_group": "C2/c", "property": "Mössbauer parameters", "of": {"nucleus": "119Sn"}, "method": {"name": "r²SCAN", "program": "dft", "known_error": "In our tests its isomer shifts missed 27 measured ones by 0.12 mm/s on average, and its splittings were typically a quarter off, and too large for tin(II)."}, "notes": ["The parameters are for atoms at rest. Velocities are for the γ ray of 23.87 keV. The splitting has the sign of eQVzz, for the excited level's tabulated quadrupole moment Q of −132 mb (Stone, IAEA, INDC(NDS)-0833, 2021).", "The isomer shift is against CaSnO₃ or SnO₂, from the density at the nucleus by a straight line that is fitted to the measured shifts of 27 sites. How well it ranks similar crystals hasn't been tested.", "Spin–orbit coupling is left out, which can move the gradients at and beside Au and Sn. In our tests it moved some heavy elements' by next to nothing, and Bi's in Bi₂Se₃ by over half.", "Where the asymmetry is near 1, the signs and Vzz's axis say little."], "values": {"sites": {"Sn": {"isomer_shift_mm_per_s": 1.56, "quadrupole_splitting_mm_per_s": 0.5, "Vzz_1e21_V_per_m2": 5.22, "asymmetry": 0.99}}}, "structure": {"cell": {"a": 4.759, "b": 14.889, "c": 4.774, "beta": 104.02}, "sites": [["Pd", "4e", 0, 0.0514, 0.25], ["Pd", "4e", 0, 0.2499, 0.25], ["Pd", "4e", 0, 0.448, 0.25], ["Au", "4e", 0, 0.853, 0.25], ["Sn", "4e", 0, 0.6434, 0.25]], "relaxed_in": "r²SCAN", "starting_structure": "a calculated one from the Alexandria database"}, "ground_state": {"method": "r²SCAN", "program": "dft", "energy_above_hull_meV_per_atom": 43, "magnetic_order": "none"}, "notes_on_the_results": {"notes": ["At Sn the asymmetry is so near 1 that the quadrupole splitting and Vzz have no sign.", "By Löwdin's projections, Sn's valence shell holds 1.39 s and 2.70 p electrons, of which the p orbital along the axis of Vzz holds 0.87 electrons, and the two across it 0.92 each on average. These counts move charge from anions to cations, so they compare only between sites with like neighbours, and to about 0.03 electron. In our tests an imbalance of under 0.2 electron followed the gradient poorly. In a few test crystals an s electron was worth about +3.6 mm/s of shift, and a p electron −0.4."]}, "run_times": {"this_property": ["r²SCAN single point with electric field gradients, 2 runs (10 atoms): 13 s (1,323 k-points) and 43 s (2,673 k-points) on 16 vCPUs (AMD EPYC).", "r²SCAN single point (10 atoms, 675 k-points): 21 s on 16 vCPUs (AMD EPYC).", "Together these used 21 vCPU-minutes."]}}